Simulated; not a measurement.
{"material": "amorphous Al₈₀Mg₁₅Si₅ oxide", "nominal_atomic_percent": {"Al": 32.65, "Mg": 6.12, "O": 59.18, "Si": 2.04}, "how_its_cells_were_made": "The learned potential PET-MAD-S 1.6 cooled 6 melts of about 98 atoms (starting temperature 3100 to 3500 K) at 69 to 77 K/ps, with its pressure corrected to DFT's, to 45% of their starting temperature, and then to 300 K in a few ps. VASP, in r²SCAN+rVV10 without spin, then relaxed each glass's atoms and volume at 0 K. Springs kept the hot anions from pairing. So fast a quench leaves more disorder than a real glass has, and the composition may really crystallise or unmix.", "cell": "Number 3 of 6. One cell's values scatter about the glass's.", "atoms_in_the_cell": {"Al": 32, "Mg": 6, "O": 58, "Si": 2}, "structure": {"method": "A learned potential's quench, last relaxed in r²SCAN+rVV10 by our DFT code.", "cubic_cell_side_angstrom": 10.374, "positions_angstrom": {"Al": [[9.5, 8.33, 7.62], [3.56, 2.69, 1.96], [0.11, 6.17, 1.62], [8.37, 0.17, 5.84], [2.79, 6.94, 4.91], [6.6, 9.35, 0.79], [1.4, 9.38, 5.94], [8.38, 4.06, 0.17], [6.32, 9.14, 7.01], [6.42, 10.22, 3.81], [4.1, 10.1, 9.12], [4.33, 0.42, 5.82], [7.75, 4.92, 3.17], [2.18, 4.99, 7.27], [5.68, 2.78, 4.01], [3.69, 7.74, 7.72], [9.31, 5.26, 7.63], [9.92, 0.44, 3.7], [5.99, 3.24, 9.96], [4.73, 3.39, 6.83], [3.52, 2.66, 9.38], [1.58, 4.68, 4.08], [6.08, 6.16, 0.91], [0.92, 4.58, 9.74], [5.77, 6.35, 6.0], [9.45, 10.16, 10.26], [0.06, 3.26, 1.96], [4.15, 9.82, 2.56], [1.75, 2.23, 6.06], [4.44, 5.61, 2.99], [8.43, 7.16, 9.9], [9.29, 2.2, 7.88]], "Mg": [[1.33, 8.31, 10.2], [7.59, 3.66, 6.16], [1.59, 0.91, 1.52], [3.23, 5.87, 10.05], [1.05, 0.58, 8.58], [7.86, 1.72, 1.83]], "O": [[8.61, 6.73, 8.22], [2.68, 5.88, 3.33], [4.99, 2.15, 5.58], [4.49, 10.04, 4.26], [8.12, 10.2, 0.99], [1.31, 6.12, 0.21], [1.41, 3.02, 4.57], [0.43, 7.84, 1.89], [6.29, 1.48, 3.07], [0.6, 5.16, 8.09], [5.07, 2.88, 8.47], [8.46, 3.82, 2.0], [0.42, 4.83, 2.72], [1.82, 5.59, 5.65], [8.6, 3.82, 8.34], [9.43, 0.92, 8.99], [6.67, 4.89, 10.21], [2.94, 1.06, 9.15], [5.46, 10.09, 10.13], [0.84, 10.2, 0.14], [8.08, 9.37, 7.27], [8.26, 10.29, 3.97], [8.29, 1.84, 6.47], [3.52, 0.95, 2.01], [9.06, 5.89, 0.55], [5.85, 9.25, 2.37], [2.52, 0.59, 6.02], [0.63, 2.23, 7.41], [4.48, 2.99, 0.48], [6.49, 10.19, 5.61], [4.55, 6.45, 4.72], [8.93, 5.12, 5.95], [9.53, 8.48, 9.61], [10.16, 3.57, 0.17], [9.82, 1.7, 2.47], [3.33, 6.07, 8.06], [1.56, 8.19, 4.37], [9.76, 7.6, 5.97], [8.85, 6.24, 3.63], [7.44, 2.49, 0.06], [6.89, 7.63, 0.27], [0.71, 9.19, 7.61], [3.19, 8.55, 9.21], [2.92, 8.65, 2.09], [5.85, 4.69, 6.58], [4.36, 6.08, 1.16], [1.83, 2.87, 1.64], [4.39, 3.71, 3.16], [5.44, 7.6, 7.27], [2.87, 8.19, 6.27], [2.51, 4.05, 9.39], [2.97, 3.43, 6.83], [10.26, 0.08, 5.42], [6.3, 5.74, 2.6], [4.79, 10.08, 7.45], [7.22, 7.1, 5.46], [0.97, 10.14, 2.96], [7.03, 3.82, 4.33]], "Si": [[8.74, 6.62, 5.2], [1.48, 8.63, 2.82]]}}, "density": {"method": "The volume that VASP's r²SCAN+rVV10 gave after the learned potential's quench.", "known_error": "It was 4% from the measured density (root mean square) in 45 oxide glasses and dense films.", "g_per_cm3": 2.96}, "thermal_conductivity": {"method": "Calculated by the harmonic theory of Allen and Feldman, in r²SCAN+rVV10 without spin, by our plane-wave PAW DFT code. That relaxed the cell's atoms again at its volume, to 0.003 eV/Å, and found its force constants by perturbation theory, at 500 eV and Γ. They were interpolated to 4×4×4 wavevectors, with the long-ranged forces of the Born charges. A mode's diffusivity sums its couplings to the others by the heat flux, and we gave that sum's delta function a Gaussian's standard deviation of 1.5 meV, which is four spacings of the lower half of the modes. The modes have Bose–Einstein statistics, and the structure is frozen at every temperature. Anharmonicity, the long free paths of sound waves, any electrons' heat and a film's interfaces are left out.", "known_error": "It usually reads low, and it failed its check on films. For about 55 bulk oxide glasses at room temperature, it gave a median 0.8 of the measured value, and 0.65 to 1.1 for eight in ten. About a quarter of those were measured as diffusivities, which we multiplied by our own heat capacities. For 19 oxide and nitride films the median was 0.8 too, but that range was 0.5 to 1.6, and it predicted the changes between one laboratory's films no better than assuming none. In–Zn and In–Ga–Zn oxides read 0.45 to 0.75, and no oxide of Hf or Zr could be checked. Other temperatures are nearly unchecked, and the cold values can be much lower still, as Si₃N₄'s was at 100 K.", "at_300_k_w_per_m_k": 1.39, "along_x_y_and_z_at_300_k_w_per_m_k": [1.51, 1.28, 1.38], "by_temperature_w_per_m_k": {"100 K": 0.554, "150 K": 0.865, "200 K": 1.1, "250 K": 1.27, "300 K": 1.39, "400 K": 1.55, "500 K": 1.64, "600 K": 1.7}}, "dielectric_response": {"method": "Perturbation theory in r²SCAN+rVV10 by our DFT code, on a shifted 2×2×2 mesh, with the ions' part from the harmonic modes at Γ. One soft mode can dominate that part in a cell.", "known_error": "These weren't themselves checked against measurements. In 356 oxide cells both constants were a median 2% above those of a method in VASP, whose static constant erred by about 25% against measured oxides. That one was 1.6 to 1.8 times too high for five of nine films with much La or Zr, and only 0.4 to 0.6 of the four highest measured constants, those of Nb₂O₅, SrTa₂O₆, LaLuO₃ and a bismuth borate.", "electronic_dielectric_constant": 2.71, "static_dielectric_constant": 8.74, "mean_born_charges_e": {"Al": 2.68, "Mg": 2.02, "O": -1.79, "Si": 3.07}}, "run_times": ["r²SCAN+rVV10 relaxation, perturbation theory with a field and Allen–Feldman sums in our DFT code (98 atoms): 357 s on 16 vCPUs (AMD EPYC)."]}